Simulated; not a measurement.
{"formula": "Pt3I8", "space_group": "P4_12_12", "property": "orbital make-up of the electronic states", "method": {"name": "r²SCAN+rVV10, with Löwdin's projections of the states", "program": "our DFT code", "known_error": "In our tests on 61 crystals, our DFT code and VASP agreed within 0.05 eV on a centre and 1 point on a share nine times in ten, but another choice of orbitals often changes a share by 10 to 60% of itself, and typically moves a centre by 0.1 eV, or by 0.3 for an early metal's d and 0.7 for a metal's p."}, "notes": ["Our DFT code projects the states on free atoms' orbitals, made orthogonal by Löwdin's method, and our own script averages over energy, so counts and shares are approximate.", "A shell's centre is the mean energy of the middle 80% of its filled states, over all its element's atoms, and its marks are the means around their 10% and 90% points. Its count includes its share of the bonds, so a formally empty shell has one too.", "Energies are from the valence-band top, and states are counted down to −12 eV, or −17 for I 5p. A shell may have gaps between its marks, so its centre is a mean and needn't be a level. Weight in a distant band can pull a mark far out, and the centre too.", "The shares of the highest filled and the lowest empty state are means over any states that are degenerate with them. Those within 0.3 eV can differ, since a flatter band nearby can outweigh that state.", "The rest of the states lies in shells that aren't named, such as most elements' outer s, or in no orbital, as between the atoms. Most metals' empty p shells aren't projected on, so their neighbours' counts and shares take in part of that weight.", "These states are calculated without spin–orbit coupling, which would split I 5p and Pt 5d.", "The remaining notes are on the crystal's structure and ground state.", "With spin–orbit coupling a gap in r²SCAN+rVV10 is usually too narrow, so it needn't be nearer the real one than the gap without."], "caution": "The crystal's structure or ground state is in some doubt; see the notes after the results.", "structure": {"cell": {"a": 11.653, "c": 10.733}, "sites": [["Pt", "4a", 0.1237, 0.1237, 0], ["Pt", "8b", 0.1245, 0.3709, 0.7563], ["I", "8b", 0.0984, 0.3753, 0.5129], ["I", "8b", 0.1091, 0.8746, 0.5235], ["I", "8b", 0.1169, 0.1449, 0.7541], ["I", "8b", 0.1278, 0.3575, -0.0003]], "relaxed_in": "r²SCAN+rVV10", "starting_structure": "a calculated one from the Materials Project"}, "values": {"filled_shells": {"Pt 5d": {"electrons_per_atom": 8.8, "centre_eV": -3.2, "lower_mark_eV": -5.2, "upper_mark_eV": -1.1}, "I 5p": {"electrons_per_atom": 5.1, "centre_eV": -2.79, "lower_mark_eV": -5.5, "upper_mark_eV": -0.7}}, "shares_within_0.3_eV_of_the_valence_band_top_percent": {"I 5p": 64, "Pt 5d": 30, "the rest": 6}, "shares_within_0.3_eV_of_the_conduction_band_bottom_percent": {"I 5p": 58, "Pt 5d": 35, "the rest": 7}, "shares_of_the_highest_filled_state_percent": {"I 5p": 59, "Pt 5d": 34, "the rest": 7}, "shares_of_the_lowest_empty_state_percent": {"I 5p": 59, "Pt 5d": 34, "the rest": 7}}, "ground_state": {"method": "r²SCAN+rVV10", "program": "our DFT code", "energy_above_hull_meV_per_atom": 0, "magnetic_order": "none"}, "notes_on_the_results": {"notes": ["The remaining notes are on the crystal's structure and ground state.", "The ground state's band edges weren't searched for again with spin–orbit coupling, so its gap with that may be too wide.", "In our tests on compounds of Rh, Ir, Pd, Pt or Au with oxygen or a halogen, so narrow a gap in r²SCAN+rVV10 was typically 45 to 65% narrower than HSE06's, which may itself be too wide."]}, "run_times": {"this_property": ["Our DFT code, r²SCAN+rVV10 single point with density of states (44 atoms, 3×3×3 k-mesh, 150-point k-mesh for the density of states): 19 min on 16 vCPUs (Intel Xeon)."]}}